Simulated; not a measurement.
{"material": "LaRh₂ on SiGe(110)", "family": "metallic compounds on silicon and germanium", "design": {"semiconductor": "SiGe", "face": "(110)", "contact": "LaRh2"}, "name": "LaRh₂ on SiGe(110)", "semiconductor": "SiGe", "semiconductor_face": "(110)", "contact": "LaRh2", "contact_structure": "relaxed from COD 1539384", "contact_space_group": "Fd-3m", "spin": "none, so any magnetic order is left out", "terminating_element": null, "segregated_element": null, "method": "Periodic cells of alternating semiconductor and contact, each with two interfaces and its own orientation of the contact, which takes the strain. The learned potential PET-MAD chose each cell's endings and arrangement. Our DFT code then relaxed all but the semiconductor's middle in r²SCAN (PAW, 480 eV). A barrier joins r²SCAN's Fermi level to the bulk's HSE06 band edges through the electrostatic potential in that middle, with spin–orbit coupling in the valence edge. It and the interface energy are means of the cell's two interfaces. The interface energy is against the bulk semiconductor and the strained contact, whose strain energy is the learned potential's, at the chemical potentials given, which are in the middle of any range that is left free, and against the pure element for any added atoms. That with no reservoir has each cell at the potentials that favour it least, of those that the two crystals allow. A relaxation has settled once its forces are under 0.12 eV/Å and the next step promises under 0.03 eV, or once they are under 0.35 eV/Å and two steps have gained under 0.03 eV.", "check_against_measurements": {"summary": "This method failed its comparison with measurements on such contacts. Against published barriers of 12 compound contacts on Si and Ge, half of them sputtered nitrides and most with one reading, it was 0.30 eV off (root mean square). The difference between two contacts was 0.36 eV off, which is worse than the 0.26 eV of predicting none, and had the right sign in only 7 of 18 pairs that differ by 0.2 eV or more. Three of the nitrides, including the worst miss, had an amorphous layer at the interface, which the calculation lacks, but it fails without them too. SiGe and interface energies are unchecked. So these values are this method's, and aren't known to be a real contact's.", "properties": {}}, "notes": ["every interface is clean and at 0 K; the search lets the outer 3 to 4 Å of each crystal mix, which for a reactive metal can take up most or all of the contact, as that may be only 11 Å thick", "the search is short and can miss the lowest arrangement, and the barriers have no image lowering or band bending", "the k-mesh is shifted to leave out the zone's centre, so states at a band's very edge aren't sampled; a negative barrier means that the Fermi level lies in the band, and its size is rough", "VASP supplied the band edges' small steps from the k-mesh to the true extrema, and the spin–orbit shift", "SiGe is an ordered crystal, which stands for the alloy with equal parts"], "caution": "Some of these results are doubtful; see the notes after them.", "electron_barrier_eV": 0.68, "hole_barrier_eV": 0.36, "hse06_band_gap_eV": 1.03, "interface_energy_J_per_m2": -0.46, "interface_energy_with_no_reservoir_J_per_m2": -0.3, "values_are": "means over the cells", "cells_without_a_result": 0, "barrier_standard_error_eV": 0.1, "barrier_standard_error_is": "from the 0.14 eV by which such a contact's cells usually scatter", "chemical_potentials_against_the_elements_eV": {"Si": 0.01, "Ge": 0.01, "La": -1.11, "Rh": -0.55}, "cells": [{"contact_face": "(110)", "contact_strains_percent": [2.5, 2.5], "area_angstrom2": 43.5, "formula": "Ge28La10Rh19Si29", "electron_barrier_eV": 0.61, "hole_barrier_eV": 0.42, "interface_energy_J_per_m2": -0.58, "rough_electron_barriers_at_the_semiconductors_upper_and_lower_faces_from_the_field_in_its_middle_eV": [0.68, 0.55], "k_mesh": [6, 4, 1], "largest_force_eV_per_angstrom": 0.052, "relaxation_settled": true, "thickest_mixed_layer_angstrom": 3.1, "contact_atoms": 29, "contact_atoms_over_3.6_angstrom_from_the_semiconductors": 10, "structure_from_the_learned_potential": {"lattice_angstrom": [[0.0, 5.545, 0.0], [-7.841, 0.0, 0.0], [2.049, -0.024, 39.879]], "species": ["La", "Rh", "La", "Rh", "Rh", "Rh", "Si", "Si", "La", "Rh", "Ge", "Ge", "La", "Si", "Ge", "Si", "Ge", "Ge", "Ge", "Si", "Si", "Si", "Si", "Ge", "Ge", "Si", "Si", "Ge", "Ge", "Si", "Si", "Ge", "Ge", "Si", "Si", "Ge", "Ge", "Si", "Si", "Ge", "Ge", "Si", "Si", "Ge", "Ge", "Si", "Si", "Ge", "Ge", "Ge", "Si", "Ge", "Si", "Si", "Ge", "Ge", "Si", "Ge", "Si", "Ge", "Ge", "Rh", "Ge", "Rh", "Si", "Rh", "Si", "Si", "La", "Rh", "Si", "La", "Rh", "Rh", "Rh", "Rh", "La", "La", "Rh", "Rh", "Rh", "Rh", "La", "La", "Rh", "Rh"], "cartesian_positions_angstrom": [[-0.311, 1.072, -15.811], [-3.094, 2.349, -15.708], [-6.136, 4.053, -15.456], [-3.267, 5.164, -15.423], [-1.213, 3.605, -14.033], [-5.117, 1.546, -14.031], [-3.588, 3.475, -13.719], [-7.248, 2.232, -13.189], [-2.171, 0.755, -12.831], [-7.206, 5.475, -12.644], [-4.874, 5.276, -12.371], [-0.654, 3.509, -11.537], [-5.287, 2.703, -11.008], [-7.877, 0.095, -10.33], [-1.961, 1.604, -9.929], [-3.893, -0.04, -9.962], [-5.978, 0.626, -8.925], [0.021, 4.257, -8.018], [-3.858, 4.092, -7.923], [-1.884, 2.743, -7.846], [-5.915, 2.775, -7.803], [-3.924, -0.03, -5.94], [0.004, -0.033, -5.931], [-5.884, 1.38, -5.843], [-1.95, 1.362, -5.885], [-1.96, 2.772, -3.921], [-5.881, 2.772, -3.921], [-3.921, 4.158, -3.921], [0.0, 4.158, -3.921], [0.0, 0.0, -1.96], [-3.921, 0.0, -1.96], [-1.96, 1.386, -1.96], [-5.881, 1.386, -1.96], [-5.881, 2.772, 0.0], [-1.96, 2.772, 0.0], [0.0, 4.158, 0.0], [-3.921, 4.158, 0.0], [-3.921, 0.0, 1.96], [0.0, 0.0, 1.96], [-5.881, 1.386, 1.96], [-1.96, 1.386, 1.96], [-1.96, 2.772, 3.921], [-5.881, 2.772, 3.921], [-3.921, 4.158, 3.921], [0.0, 4.158, 3.921], [0.0, -0.001, 5.88], [-3.927, -0.006, 5.902], [-1.965, 1.381, 5.879], [-5.88, 1.391, 5.889], [-7.846, 4.142, 7.832], [-1.979, 2.77, 7.837], [-3.924, 4.165, 7.887], [-5.873, 2.76, 7.869], [-0.024, 0.061, 9.739], [-2.007, 1.412, 9.806], [-5.857, 1.354, 9.815], [-3.916, 5.5, 9.907], [-7.821, 4.277, 11.682], [-2.026, 2.8, 11.783], [-5.786, 2.741, 11.845], [-3.887, 4.323, 12.032], [-0.084, 2.716, 13.505], [-1.97, 1.119, 13.525], [-7.733, 5.511, 13.769], [-5.919, 1.557, 14.019], [-4.983, 4.943, 14.235], [-3.641, 1.076, 15.236], [-6.929, 3.889, 15.283], [-2.31, 3.88, 15.389], [-5.099, 2.613, 16.101], [-5.063, 5.056, 16.629], [-0.257, 1.15, 16.554], [-3.205, 0.831, 17.547], [-7.028, 4.051, 17.642], [-1.183, 5.197, 19.009], [-1.11, 2.444, 18.938], [-5.934, 1.13, 19.167], [-3.824, 3.718, 19.022], [-7.05, 3.843, 20.356], [-3.069, 1.067, 20.345], [-5.029, 2.495, 21.696], [-5.033, 5.212, 21.622], [-2.068, 3.842, 21.771], [-0.279, 1.05, 21.549], [-3.092, 1.08, 23.016], [-7.004, 3.853, 23.012]]}, "structure_relaxed_in_r2scan": {"lattice_angstrom": [[0.0, 5.545, 0.0], [-7.841, 0.0, 0.0], [2.047, -0.01, 39.84]], "species": ["La", "Rh", "La", "Rh", "Rh", "Rh", "Si", "Si", "La", "Rh", "Ge", "Ge", "La", "Si", "Ge", "Si", "Ge", "Ge", "Ge", "Si", "Si", "Si", "Si", "Ge", "Ge", "Si", "Si", "Ge", "Ge", "Si", "Si", "Ge", "Ge", "Si", "Si", "Ge", "Ge", "Si", "Si", "Ge", "Ge", "Si", "Si", "Ge", "Ge", "Si", "Si", "Ge", "Ge", "Ge", "Si", "Ge", "Si", "Si", "Ge", "Ge", "Si", "Ge", "Si", "Ge", "Ge", "Rh", "Ge", "Rh", "Si", "Rh", "Si", "Si", "La", "Rh", "Si", "La", "Rh", "Rh", "Rh", "Rh", "La", "La", "Rh", "Rh", "Rh", "Rh", "La", "La", "Rh", "Rh"], "cartesian_positions_angstrom": [[-0.368, 1.05, -15.849], [-3.11, 2.333, -15.689], [-6.134, 4.086, -15.457], [-3.286, 5.17, -15.362], [-1.213, 3.577, -14.086], [-5.097, 1.518, -13.952], [-3.591, 3.464, -13.709], [-7.233, 2.212, -13.241], [-2.137, 0.771, -12.848], [-7.169, 5.462, -12.617], [-4.831, 5.202, -12.323], [-0.624, 3.492, -11.588], [-5.267, 2.656, -11.002], [-7.828, 0.032, -10.246], [-1.888, 1.586, -9.912], [-3.806, -0.005, -9.974], [-5.873, 0.593, -8.848], [-0.047, 4.246, -8.025], [-3.894, 4.145, -7.906], [-1.936, 2.74, -7.846], [-5.934, 2.792, -7.822], [-3.928, -0.008, -5.904], [-0.011, -0.029, -5.929], [-5.903, 1.38, -5.859], [-1.958, 1.37, -5.874], [-1.96, 2.772, -3.921], [-5.881, 2.772, -3.921], [-3.921, 4.158, -3.921], [0.0, 4.158, -3.921], [0.0, 0.0, -1.96], [-3.921, 0.0, -1.96], [-1.96, 1.386, -1.96], [-5.881, 1.386, -1.96], [-5.881, 2.772, 0.0], [-1.96, 2.772, 0.0], [0.0, 4.158, 0.0], [-3.921, 4.158, 0.0], [-3.921, 0.0, 1.96], [0.0, 0.0, 1.96], [-5.881, 1.386, 1.96], [-1.96, 1.386, 1.96], [-1.96, 2.772, 3.921], [-5.881, 2.772, 3.921], [-3.921, 4.158, 3.921], [0.0, 4.158, 3.921], [0.005, -0.0, 5.886], [-3.926, -0.003, 5.898], [-1.96, 1.381, 5.88], [-5.881, 1.394, 5.888], [-7.843, 4.154, 7.853], [-1.968, 2.776, 7.83], [-3.918, 4.158, 7.873], [-5.874, 2.765, 7.866], [-0.032, 0.074, 9.775], [-2.014, 1.423, 9.798], [-5.839, 1.345, 9.805], [-3.902, 5.495, 9.877], [-7.83, 4.18, 11.658], [-2.051, 2.8, 11.77], [-5.761, 2.779, 11.783], [-3.87, 4.359, 12.015], [-0.103, 2.721, 13.562], [-1.978, 1.085, 13.476], [-7.721, 5.531, 13.727], [-5.9, 1.56, 13.891], [-4.946, 4.979, 14.216], [-3.641, 1.091, 15.235], [-6.897, 3.932, 15.246], [-2.272, 3.86, 15.442], [-5.08, 2.653, 16.073], [-5.058, 5.059, 16.627], [-0.208, 1.157, 16.536], [-3.211, 0.817, 17.532], [-7.056, 4.064, 17.605], [-1.228, 5.151, 18.984], [-1.087, 2.426, 18.793], [-5.956, 1.082, 19.19], [-3.829, 3.671, 19.06], [-7.073, 3.814, 20.307], [-3.083, 1.086, 20.298], [-5.069, 2.472, 21.703], [-5.026, 5.183, 21.55], [-2.03, 3.84, 21.766], [-0.304, 1.056, 21.501], [-3.113, 1.058, 22.974], [-7.004, 3.915, 22.983]]}}, {"contact_face": "(100)", "contact_strains_percent": [2.5, -3.4], "area_angstrom2": 87.0, "formula": "Ge50La22Rh48Si49", "electron_barrier_eV": 0.74, "hole_barrier_eV": 0.3, "interface_energy_J_per_m2": -0.34, "rough_electron_barriers_at_the_semiconductors_upper_and_lower_faces_from_the_field_in_its_middle_eV": [0.68, 0.8], "depth_of_the_deepest_atom_whose_bonding_differs_from_the_bulks_angstrom": 4.1, "k_mesh": [4, 2, 1], "largest_force_eV_per_angstrom": 0.051, "relaxation_settled": true, "thickest_mixed_layer_angstrom": 2.9, "contact_atoms": 70, "contact_atoms_over_3.6_angstrom_from_the_semiconductors": 34, "structure_from_the_learned_potential": {"lattice_angstrom": [[-7.841, 0.0, 0.0], [-3.921, -11.089, 0.0], [-0.085, 0.613, 38.097]], "species": ["La", "La", "La", "Rh", "Rh", "Rh", "Rh", "Rh", "Rh", "La", "La", "La", "Si", "Ge", "Si", "Si", "Rh", "Rh", "Ge", "Ge", "Rh", "Rh", "Si", "Rh", "Rh", "Rh", "Si", "Rh", "Si", "Ge", "Ge", "Ge", "Ge", "Ge", "Si", "Ge", "Si", "Ge", "Si", "Si", "Si", "Si", "Si", "Si", "Ge", "Ge", "Ge", "Ge", "Si", "Si", "Si", "Si", "Ge", "Ge", "Ge", "Ge", "Si", "Si", "Si", "Si", "Ge", "Ge", "Ge", "Ge", "Si", "Si", "Si", "Si", "Ge", "Ge", "Ge", "Ge", "Si", "Si", "Si", "Si", "Ge", "Ge", "Ge", "Ge", "Si", "Si", "Si", "Si", "Ge", "Ge", "Ge", "Ge", "Si", "Si", "Si", "Si", "Ge", "Ge", "Ge", "Ge", "Si", "Ge", "Ge", "Ge", "Ge", "Si", "Si", "Si", "Ge", "Si", "La", "Si", "Ge", "Si", "Ge", "Ge", "Ge", "Ge", "Rh", "Si", "Si", "Rh", "Ge", "Rh", "Rh", "Si", "Si", "Ge", "La", "La", "La", "Rh", "Rh", "Rh", "Rh", "Rh", "Rh", "La", "La", "La", "Rh", "Rh", "Rh", "Rh", "Rh", "Rh", "La", "La", "La", "Rh", "Rh", "Rh", "Rh", "Rh", "Rh", "La", "La", "La", "Rh", "Rh", "Rh", "Rh", "Rh", "Rh", "La", "La", "La", "Rh", "Rh", "Rh", "Rh", "Rh", "Rh"], "cartesian_positions_angstrom": [[-5.768, -5.207, -15.087], [-9.754, -8.783, -15.032], [-2.087, -1.756, -14.911], [-4.84, -8.002, -14.119], [-8.766, -4.273, -14.083], [-2.855, -6.116, -13.956], [-6.816, -9.848, -13.751], [-6.958, -2.467, -13.736], [-4.962, -0.602, -13.793], [-3.811, -10.762, -13.101], [-7.581, -6.942, -12.928], [-4.54, -3.339, -12.548], [-8.745, -9.736, -12.254], [-4.458, -6.656, -12.154], [-1.975, -4.901, -12.101], [-3.126, -0.712, -12.159], [-1.491, -2.404, -11.937], [-10.176, -7.882, -11.674], [-6.009, -9.435, -11.505], [-7.015, -2.044, -11.174], [-7.679, -4.521, -11.072], [-5.154, -0.386, -10.756], [-9.07, -6.418, -10.128], [-3.438, -5.525, -10.19], [-5.054, -7.885, -9.959], [-0.469, 0.012, -10.126], [-10.438, -9.542, -9.996], [-8.038, -8.806, -9.972], [-6.677, -6.216, -9.716], [-1.972, -3.602, -9.856], [-5.484, -4.056, -9.683], [-6.9, -11.017, -9.474], [-3.822, -1.416, -7.695], [-3.706, -6.845, -8.102], [-9.743, -8.443, -7.908], [-7.788, -1.213, -8.001], [-5.854, -2.673, -7.802], [-7.896, -6.865, -7.694], [-1.812, -2.692, -7.678], [-6.26, -8.592, -8.097], [-7.84, -5.465, -5.792], [-3.949, -5.621, -5.978], [-3.892, 0.034, -5.828], [0.018, -0.001, -5.924], [-9.789, -9.715, -5.874], [-5.859, -9.688, -5.936], [-5.853, -4.134, -5.89], [-1.995, -4.198, -5.85], [-5.881, -2.772, -3.921], [-1.96, -2.772, -3.921], [-5.881, -8.317, -3.921], [-9.802, -8.317, -3.921], [-7.841, -6.931, -3.921], [-3.921, -6.931, -3.921], [-3.921, -1.386, -3.921], [-7.841, -1.386, -3.921], [-3.921, 0.0, -1.96], [0.0, 0.0, -1.96], [-3.921, -5.545, -1.96], [-7.841, -5.545, -1.96], [-5.881, -4.158, -1.96], [-1.96, -4.158, -1.96], [-5.881, -9.703, -1.96], [-9.802, -9.703, -1.96], [-5.881, -8.317, 0.0], [-9.802, -8.317, 0.0], [-1.96, -2.772, 0.0], [-5.881, -2.772, 0.0], [-3.921, -1.386, 0.0], [-7.841, -1.386, 0.0], [-3.921, -6.931, 0.0], [-7.841, -6.931, 0.0], [-3.921, -5.545, 1.96], [-7.841, -5.545, 1.96], [0.0, 0.0, 1.96], [-3.921, 0.0, 1.96], [-5.881, -9.703, 1.96], [-9.802, -9.703, 1.96], [-1.96, -4.158, 1.96], [-5.881, -4.158, 1.96], [-1.96, -2.772, 3.921], [-5.881, -2.772, 3.921], [-9.802, -8.317, 3.921], [-5.881, -8.317, 3.921], [-3.921, -6.931, 3.921], [-7.841, -6.931, 3.921], [-7.841, -1.386, 3.921], [-3.921, -1.386, 3.921], [-0.022, -0.03, 5.898], [-3.906, -0.074, 5.889], [-7.883, -5.464, 5.844], [-3.907, -5.501, 5.897], [-1.974, -4.081, 5.951], [-5.898, -4.106, 5.999], [-9.79, -9.799, 5.828], [-5.89, -9.746, 5.812], [-5.836, -8.166, 7.576], [-3.759, -6.973, 7.776], [-7.872, -6.926, 7.704], [-3.911, -1.436, 7.879], [-7.952, -1.28, 7.949], [-9.738, -8.43, 7.758], [-5.97, -2.672, 8.077], [-1.92, -2.853, 8.083], [-6.089, -9.292, 9.598], [-7.807, -10.975, 9.696], [-5.394, -5.553, 9.853], [-4.208, -10.842, 9.909], [-9.9, -9.718, 9.821], [-8.355, -6.355, 10.027], [-8.853, -3.902, 10.204], [-6.344, -2.722, 10.585], [-2.758, -6.991, 10.681], [-2.389, -1.247, 11.017], [-6.809, -7.61, 11.402], [-5.021, -8.933, 12.062], [-2.625, -4.574, 12.112], [-10.512, -9.056, 12.178], [-6.154, -0.583, 12.243], [-0.685, -0.09, 12.257], [-5.102, -4.026, 12.313], [-8.845, -7.435, 12.691], [-3.646, -2.287, 12.692], [-6.926, -5.619, 12.781], [-7.645, -10.219, 13.088], [-8.095, -2.78, 13.249], [-4.102, -6.622, 13.715], [-9.061, -5.527, 14.055], [-5.152, -1.809, 14.342], [-7.034, -7.527, 14.362], [-5.037, -9.368, 14.395], [-3.073, -3.711, 14.425], [-6.965, 0.061, 14.548], [-9.816, -8.572, 15.471], [-2.095, -0.972, 15.44], [-6.0, -4.488, 15.509], [-4.973, -0.134, 16.404], [-5.028, -7.512, 16.396], [-8.958, -3.767, 16.309], [-7.043, -1.856, 16.382], [-6.953, -9.36, 16.339], [-3.032, -5.627, 16.377], [-4.054, -10.235, 17.416], [-7.955, -6.533, 17.224], [-4.011, -2.788, 17.394], [-3.032, -0.06, 18.343], [-3.036, -7.492, 18.291], [-6.978, -3.769, 18.297], [-1.122, -1.951, 18.313], [-8.912, -9.335, 18.339], [-5.001, -5.608, 18.274], [-6.045, -8.405, 19.291], [-2.042, -4.716, 19.244], [-5.994, -0.969, 19.318], [-1.085, -0.096, 20.277], [-8.902, -7.464, 20.221], [-5.013, -3.745, 20.234], [-3.082, -1.897, 20.27], [-10.867, -9.333, 20.292], [-6.94, -5.636, 20.222], [-7.966, -10.26, 21.333], [-4.026, -6.547, 21.119], [-7.949, -2.825, 21.178], [-6.981, -0.109, 22.25], [-6.93, -7.478, 22.194], [-3.03, -3.812, 22.123], [-5.034, -1.928, 22.302], [-5.023, -9.34, 22.186], [-8.836, -5.552, 22.152]]}, "structure_relaxed_in_r2scan": {"lattice_angstrom": [[-7.841, 0.0, 0.0], [-3.921, -11.089, 0.0], [-0.064, 0.624, 38.117]], "species": ["La", "La", "La", "Rh", "Rh", "Rh", "Rh", "Rh", "Rh", "La", "La", "La", "Si", "Ge", "Si", "Si", "Rh", "Rh", "Ge", "Ge", "Rh", "Rh", "Si", "Rh", "Rh", "Rh", "Si", "Rh", "Si", "Ge", "Ge", "Ge", "Ge", "Ge", "Si", "Ge", "Si", "Ge", "Si", "Si", "Si", "Si", "Si", "Si", "Ge", "Ge", "Ge", "Ge", "Si", "Si", "Si", "Si", "Ge", "Ge", "Ge", "Ge", "Si", "Si", "Si", "Si", "Ge", "Ge", "Ge", "Ge", "Si", "Si", "Si", "Si", "Ge", "Ge", "Ge", "Ge", "Si", "Si", "Si", "Si", "Ge", "Ge", "Ge", "Ge", "Si", "Si", "Si", "Si", "Ge", "Ge", "Ge", "Ge", "Si", "Si", "Si", "Si", "Ge", "Ge", "Ge", "Ge", "Si", "Ge", "Ge", "Ge", "Ge", "Si", "Si", "Si", "Ge", "Si", "La", "Si", "Ge", "Si", "Ge", "Ge", "Ge", "Ge", "Rh", "Si", "Si", "Rh", "Ge", "Rh", "Rh", "Si", "Si", "Ge", "La", "La", "La", "Rh", "Rh", "Rh", "Rh", "Rh", "Rh", "La", "La", "La", "Rh", "Rh", "Rh", "Rh", "Rh", "Rh", "La", "La", "La", "Rh", "Rh", "Rh", "Rh", "Rh", "Rh", "La", "La", "La", "Rh", "Rh", "Rh", "Rh", "Rh", "Rh", "La", "La", "La", "Rh", "Rh", "Rh", "Rh", "Rh", "Rh"], "cartesian_positions_angstrom": [[-5.868, -5.261, -15.176], [-9.772, -8.819, -15.059], [-2.109, -1.753, -14.966], [-4.9, -7.934, -14.268], [-8.761, -4.27, -14.126], [-2.828, -6.127, -13.92], [-6.82, -9.819, -13.753], [-6.951, -2.432, -13.775], [-5.002, -0.592, -13.87], [-3.891, -10.696, -13.108], [-7.59, -6.975, -12.889], [-4.598, -3.425, -12.613], [-8.78, -9.784, -12.266], [-4.464, -6.8, -12.172], [-1.959, -4.842, -12.135], [-3.211, -0.748, -12.222], [-1.568, -2.405, -11.908], [-10.134, -7.905, -11.636], [-6.102, -9.496, -11.436], [-7.063, -2.03, -11.223], [-7.678, -4.5, -11.121], [-5.175, -0.437, -10.788], [-9.0, -6.43, -10.088], [-3.39, -5.625, -10.225], [-5.126, -7.909, -9.948], [-0.47, -0.01, -10.125], [-10.46, -9.596, -9.99], [-8.09, -8.948, -9.906], [-6.621, -6.148, -9.699], [-1.953, -3.701, -9.83], [-5.448, -4.082, -9.686], [-6.893, -11.132, -9.498], [-3.836, -1.453, -7.685], [-3.681, -6.911, -8.129], [-9.629, -8.435, -7.896], [-7.81, -1.233, -7.996], [-5.871, -2.691, -7.821], [-7.886, -6.76, -7.646], [-1.823, -2.722, -7.661], [-6.322, -8.526, -8.053], [-7.842, -5.412, -5.739], [-3.96, -5.646, -5.99], [-3.884, 0.021, -5.822], [0.021, 0.005, -5.929], [-9.771, -9.715, -5.878], [-5.866, -9.677, -5.934], [-5.841, -4.123, -5.892], [-2.02, -4.204, -5.829], [-5.881, -2.772, -3.921], [-1.96, -2.772, -3.921], [-5.881, -8.317, -3.921], [-9.802, -8.317, -3.921], [-7.841, -6.931, -3.921], [-3.921, -6.931, -3.921], [-3.921, -1.386, -3.921], [-7.841, -1.386, -3.921], [-3.921, 0.0, -1.96], [0.0, 0.0, -1.96], [-3.921, -5.545, -1.96], [-7.841, -5.545, -1.96], [-5.881, -4.158, -1.96], [-1.96, -4.158, -1.96], [-5.881, -9.703, -1.96], [-9.802, -9.703, -1.96], [-5.881, -8.317, 0.0], [-9.802, -8.317, 0.0], [-1.96, -2.772, 0.0], [-5.881, -2.772, 0.0], [-3.921, -1.386, 0.0], [-7.841, -1.386, 0.0], [-3.921, -6.931, 0.0], [-7.841, -6.931, 0.0], [-3.921, -5.545, 1.96], [-7.841, -5.545, 1.96], [0.0, 0.0, 1.96], [-3.921, 0.0, 1.96], [-5.881, -9.703, 1.96], [-9.802, -9.703, 1.96], [-1.96, -4.158, 1.96], [-5.881, -4.158, 1.96], [-1.96, -2.772, 3.921], [-5.881, -2.772, 3.921], [-9.802, -8.317, 3.921], [-5.881, -8.317, 3.921], [-3.921, -6.931, 3.921], [-7.841, -6.931, 3.921], [-7.841, -1.386, 3.921], [-3.921, -1.386, 3.921], [-0.013, -0.016, 5.885], [-3.9, -0.08, 5.885], [-7.876, -5.476, 5.842], [-3.894, -5.502, 5.884], [-1.965, -4.095, 5.926], [-5.894, -4.119, 5.992], [-9.776, -9.797, 5.829], [-5.888, -9.743, 5.811], [-5.802, -8.148, 7.558], [-3.717, -6.961, 7.767], [-7.847, -6.915, 7.707], [-3.909, -1.443, 7.883], [-7.957, -1.279, 7.927], [-9.709, -8.426, 7.75], [-5.981, -2.666, 8.061], [-1.919, -2.855, 8.024], [-6.032, -9.273, 9.583], [-7.761, -10.931, 9.652], [-5.343, -5.577, 9.857], [-4.182, -10.836, 9.849], [-9.875, -9.722, 9.807], [-8.338, -6.342, 10.026], [-8.946, -3.919, 10.172], [-6.502, -2.778, 10.562], [-2.738, -7.022, 10.661], [-2.448, -1.179, 11.091], [-6.811, -7.663, 11.403], [-5.01, -8.959, 12.093], [-2.702, -4.547, 12.056], [-10.465, -9.059, 12.186], [-6.072, -0.531, 12.324], [-0.616, -0.101, 12.207], [-5.176, -4.014, 12.3], [-8.82, -7.439, 12.744], [-3.746, -2.261, 12.68], [-6.941, -5.659, 12.763], [-7.6, -10.209, 13.299], [-8.104, -2.782, 13.234], [-4.078, -6.62, 13.724], [-9.059, -5.506, 14.048], [-5.193, -1.858, 14.389], [-7.015, -7.504, 14.424], [-5.029, -9.366, 14.436], [-3.062, -3.706, 14.364], [-6.963, 0.052, 14.582], [-9.819, -8.533, 15.557], [-2.045, -1.001, 15.544], [-6.016, -4.52, 15.536], [-4.96, -0.135, 16.392], [-5.028, -7.48, 16.395], [-8.947, -3.76, 16.295], [-7.04, -1.83, 16.426], [-6.95, -9.358, 16.383], [-3.029, -5.624, 16.353], [-4.07, -10.2, 17.493], [-7.964, -6.498, 17.245], [-4.002, -2.837, 17.385], [-3.065, -0.092, 18.354], [-3.065, -7.478, 18.303], [-6.994, -3.768, 18.305], [-1.136, -1.959, 18.319], [-8.912, -9.319, 18.337], [-4.997, -5.604, 18.285], [-6.088, -8.377, 19.303], [-2.039, -4.718, 19.275], [-5.958, -0.986, 19.286], [-1.096, -0.069, 20.259], [-8.927, -7.448, 20.226], [-5.0, -3.752, 20.231], [-3.076, -1.91, 20.295], [-10.882, -9.33, 20.298], [-6.949, -5.616, 20.242], [-7.997, -10.259, 21.308], [-4.014, -6.552, 21.121], [-7.936, -2.772, 21.135], [-7.001, -0.08, 22.246], [-7.024, -7.523, 22.179], [-3.055, -3.811, 22.165], [-5.063, -1.939, 22.299], [-5.061, -9.371, 22.197], [-8.862, -5.55, 22.156]]}}], "notes_on_the_results": {"notes": ["in all of its cells the two crystals have mixed, so the interface isn't abrupt: the barrier there is that of the mixed layer found, and not of the contact's own crystal and face, and the interface energy includes the heat of that reaction, as far as this thin cell and short search let it go", "the search could add or remove atoms at the chemical potentials given, as if from a reservoir, and the interface energy includes what that gained; had the two crystals been their only source, with pure elements left over, the same cells would give −0.30 J/m², or less if those elements reacted in turn"]}, "run_times": ["structure search with the learned potential PET-MAD, 3 runs (86 to 169 atoms): 448 to 800 s each on 16 vCPUs (AMD EPYC).", "r²SCAN relaxation in our DFT code, 2 runs (86 to 169 atoms): 103 to 280 s each on 16 vCPUs (AMD EPYC).", "r²SCAN single point in our DFT code (86 atoms): 240 s on 16 vCPUs (AMD EPYC).", "r²SCAN single point in our DFT code (169 atoms): 157 s on 16 vCPUs (AMD EPYC)."]}